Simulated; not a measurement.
{"formula": "Li2BaMg(PO4)2", "space_group": "P-3", "property": "lattice thermal conductivity", "of": {"temperature_K": 300}, "method": {"name": "the phonons' Boltzmann equation with three-phonon, four-phonon and isotope scattering, and wave-like tunnelling between branches, on forces from r²SCAN", "program": "The DFT code, phono3py 4.13 and FourPhonon 1.3, with our own scripts for the force constants", "known_error": "In our test of r²SCAN near 300 K on 44 crystals that are bonded in three dimensions, it lay typically 13% above single crystals' measured values and 50% above polycrystals', and one in ten was off by a factor of 2."}, "notes": ["The crystal is taken as perfectly ordered, and any mixing of its elements on one kind of site, as in a solid solution, would usually lower the conductivity, and greatly if their masses differ widely.", "The conductivity is a mean over directions, for the perfect lattice as it is at 0 K, whether or not that survives to this temperature.", "The force constants were fitted to the forces in 100 randomly displaced supercells, with Born charges found by perturbation theory with r²SCAN.", "The strongest bonds set the cubic forces' share, which says little of a loosely held atom.", "The carriers' medians are weighted by the heat that each mode carries, and that of the free path needn't be the product of the other two. These medians follow whichever modes still carry the heat, so more scattering can raise them.", "Branches are counted from the lowest at each wavevector.", "The phonons' mesh has 567 wavevectors, and a listed mode's share of the heat is that of all its equivalent wavevectors together. The modes nearest Γ also stand for the longer waves that the mesh misses, so their shares, and those of the lowest frequencies, depend on the mesh.", "Tunnelling between branches is in the conductivity, and is left out of the shares of the heat and of the medians.", "The grains' walls are taken to scatter every phonon. The values by axis within one grain have the bulk crystal's tunnelling.", "An element's sites are numbered in the order in which the structure lists them.", "Wavevectors q are in the reciprocal axes of the conventional cell.", "The remaining notes are on the crystal's structure and ground state.", "The gap in r²SCAN is typically 20 to 30% too narrow, by our tests."], "structure": {"cell": {"a": 5.04, "c": 7.069}, "sites": [["Li", "2d", "1/3", "2/3", 0.2608], ["Ba", "1a", 0, 0, 0], ["Mg", "1b", 0, 0, 0.5], ["P", "2d", "1/3", "2/3", 0.7495], ["O", "2d", "1/3", "2/3", 0.9671], ["O", "6g", 0.0615, 0.3599, 0.6795]], "relaxed_in": "r²SCAN", "starting_structure": "a calculated one from the Materials Project"}, "values": {"conductivity_W_per_m_K": 3.1, "conductivity_by_axis_W_per_m_K": {"a": 3.5, "b": 3.5, "c": 2.3}, "isotopically_pure_conductivity_W_per_m_K": 3.1, "conductivity_in_100_nm_grains_W_per_m_K": 2.3, "conductivity_by_axis_within_one_100_nm_grain_W_per_m_K": {"a": 2.6, "b": 2.6, "c": 1.7}, "frequency_below_which_heat_is_carried_in_100_nm_grains_cm-1": {"50%": 69, "90%": 282}, "percent_of_heat_by_the_lowest_three_branches_in_100_nm_grains": 68, "lattice_thermal_diffusivity_mm2_per_s": 1.2, "isochoric_heat_capacity_MJ_per_m3_K": 2.52, "heat_carriers": {"median_free_path_nm": 30, "median_speed_km_per_s": 3.5, "median_lifetime_ps": 7.2, "percent_of_heat_capacity_that_carries_half_the_heat": 0.33}, "frequency_below_which_heat_is_carried_cm-1": {"50%": 58, "90%": 231}, "percent_of_heat_by_frequency_cm-1": {"0 to 50": 37, "50 to 100": 37, "100 to 150": 7, "150 to 200": 6, "200 to 250": 4, "250 to 300": 2, "300 to 350": 1, "over 350": 5}, "percent_of_heat_by_branch": {"1": 21, "2": 33, "3": 24, "4": 3, "5": 2, "6": 1, "7 to 42": 16}, "modes_that_carry_the_most_heat": [{"branch": 2, "at": "q = (1/9, 0, 0)", "equivalent_wavevectors": 6, "frequency_cm-1": 36, "speed_km_per_s": 4.1, "lifetime_ps": 32, "percent_of_heat": 10.7}, {"branch": 3, "at": "q = (1/9, 0, 0)", "equivalent_wavevectors": 6, "frequency_cm-1": 57, "speed_km_per_s": 6.0, "lifetime_ps": 11, "percent_of_heat": 8.0}, {"branch": 2, "at": "q = (0, 1/9, 1/7)", "equivalent_wavevectors": 6, "frequency_cm-1": 41, "speed_km_per_s": 3.6, "lifetime_ps": 32, "percent_of_heat": 6.9}, {"branch": 1, "at": "q = (1/9, 0, 0)", "equivalent_wavevectors": 6, "frequency_cm-1": 31, "speed_km_per_s": 3.6, "lifetime_ps": 26, "percent_of_heat": 6.8}, {"branch": 3, "at": "q = (1/9, 0, 1/7)", "equivalent_wavevectors": 6, "frequency_cm-1": 69, "speed_km_per_s": 5.5, "lifetime_ps": 8.5, "percent_of_heat": 4.1}, {"branch": 2, "at": "q = (1/9, 0, 1/7)", "equivalent_wavevectors": 6, "frequency_cm-1": 42, "speed_km_per_s": 3.7, "lifetime_ps": 14, "percent_of_heat": 3.2}, {"branch": 3, "at": "q = (0, 1/9, 1/7)", "equivalent_wavevectors": 6, "frequency_cm-1": 69, "speed_km_per_s": 5.3, "lifetime_ps": 6.5, "percent_of_heat": 3.0}, {"branch": 2, "at": "q = (0, 0, 1/7)", "equivalent_wavevectors": 2, "frequency_cm-1": 26, "speed_km_per_s": 3.7, "lifetime_ps": 33, "percent_of_heat": 2.5}], "heat_capacity_weighted_anharmonic_linewidth_percent_of_frequency": 3.2, "cubic_forces_at_classical_thermal_displacements_percent_of_harmonic": 14, "four_phonon_percent_of_heat_carrying_phonons_scattering": 10, "tunnelling_percent_of_conductivity": 13}, "ground_state": {"method": "r²SCAN", "program": "dft", "energy_above_hull_meV_per_atom": 0, "magnetic_order": "none"}, "notes_on_the_results": {"notes": ["The conductivity would be 11% higher without four-phonon scattering, and unchanged in the relaxation-time approximation.", "Our own correction for the longest sound waves, which phono3py's mesh samples poorly, gives 18% of the conductivity.", "Tunnelling isn't calculated again for the mean values without four-phonon scattering, with one isotope of each element and in grains, but is held at 0.40 W/(m K).", "By the fitted force constants, the lowest optical mode at Γ is 127 cm⁻¹, moving the atoms mostly perpendicular to c, with 62% of its kinetic energy on Ba and 21% on O (14% on O2); and the lowest mode of the waves that double the cell, at A, is 67 cm⁻¹, moving the atoms mostly perpendicular to c, with 73% of its kinetic energy on Ba and 17% on O (12% on O2).", "A separate calculation of its harmonic spectrum, by frozen waves, found no imaginary mode at its own wavevectors."]}, "run_times": {"this_property": ["Drawing of randomly displaced supercells: 2 s on 4 vCPUs (Intel Xeon).", "r²SCAN single point, 40 runs: from 13 s (42 atoms, 2×2×2 k-mesh) to 39 s (56 atoms, 6 k-points) on 4 vCPUs, summing to 13 min.", "r²SCAN single point, 64 runs: from 7 s (70 atoms, 6 k-points) to 15 s (70 atoms, 2×2×2 k-mesh) on 16 vCPUs, summing to 11 min.", "r²SCAN DFPT permittivity and Born charges with their ground state (14 atoms, 72 k-points, further k-points of its own for the field's response): 8 s on 16 vCPUs (AMD EPYC).", "phono3py and FourPhonon, phonon Boltzmann transport with three-phonon scattering and randomly sampled four-phonon processes, after a fit of force constants to given forces (14 atoms, 567 three-phonon q-points): 2.8 min on 16 vCPUs (Intel Xeon).", "Together these used 4.5 vCPU-hours."]}}